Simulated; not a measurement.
{"formula": "Ba3CdRe2O9", "space_group": "P-3m1", "property": "refractive index and optical absorption", "method": {"name": "r²SCAN by independent particles, moved to HSE06's gap, without excitons, local fields, phonons or spin–orbit coupling", "program": "dft", "known_error": "We have no test on magnets, and in our tests on 54 other crystals with direct gaps over 1.2 eV, it missed the refractive index measured below the gap by 3% on average."}, "notes": ["Spin–orbit coupling, which is left out, may change the gap and this spectrum.", "The onsets share the error of HSE06's gap. In our one test on a magnet of a 4d or 5d metal HSE06's gap was about 2 eV wider than the measured one, and in 44 magnetic insulators of 3d metals it missed by 0.7 eV on average.", "The remaining notes are on the crystal's structure and ground state.", "The ground state's band edges weren't searched for again with spin–orbit coupling, so its gap with that may be too wide. The ground state's two gaps alone don't show whether spin–orbit coupling has inverted the bands.", "The magnetic orders were compared without spin–orbit coupling, which is strong on Re, and can change which is lowest.", "r²SCAN can choose the wrong magnetic order, or give one to a crystal that really has none."], "caution": "Some of these results are doubtful; see the notes after them.", "structure": {"cell": {"a": 5.818, "c": 7.158}, "sites": [["Ba", "1a", 0, 0, 0], ["Ba", "2d", "1/3", "2/3", 0.3428], ["Cd", "1b", 0, 0, 0.5], ["Re", "2d", "1/3", "2/3", 0.8438], ["O", "3e", 0.5, 0, 0], ["O", "6i", 0.1783, 0.8217, 0.6881]], "relaxed_in": "r²SCAN", "starting_structure": "a calculated one from the Alexandria database"}, "values": {"refractive_index_at_long_wavelengths": 3.01, "electronic_permittivity": 9.44, "refractive_index_at_589_nm": 2.2, "refractive_index_at_589_nm_by_polarisation": {"across c": 0.97, "along c": 1.71}, "birefringence_at_long_wavelengths": 1.298, "birefringence_at_589_nm": 1.388, "abbe_number": null, "onset_of_direct_absorption_at_1_per_μm_eV": 1.34, "onset_above_band_gap_eV": 0.09, "onset_of_direct_absorption_at_10_per_μm_eV": 1.59, "direct_absorption_at_589_nm_per_μm": 39, "efficiency_of_an_ideal_solar_cell_0.5_μm_thick_by_direct_absorption_percent": 30.0}, "ground_state": {"method": "r²SCAN", "program": "dft", "energy_above_hull_meV_per_atom": 13, "magnetic_order": "antiferromagnetic"}, "notes_on_the_results": {"notes": ["Every transition is moved up by 1.06 eV, which makes the least direct gap 1.27 eV, as in HSE06. That is also its band gap, to within 0.02 eV.", "The transition across r²SCAN's least direct gap is forbidden or nearly so: its Kane energy 2|p|²/m is under 0.01 eV. No transition at that point up to 3.0 eV higher has a mean Kane energy of 1 eV.", "Some polarisation reaches 1 per μm at 1.29 eV, and at 1.57 eV all of them do, a spread of 0.27 eV. By axis, it is first reached at 1.33 eV across c and 1.41 eV along c.", "Up to 8 eV, the mean ε₂, smoothed by 0.1 eV, has peaks of 24 at 1.8 eV, 6.3 at 2.5 eV and 4.4 at 5.7 eV.", "Light of 589 nm lies above the direct gap, so the index there is the real part of a complex one, which we haven't tested and which can change fast with the wavelength. The mean index doesn't rise from 656 nm to 486, where it is 3.21 and 1.86, so it has no Abbe number.", "The mean indices, the absorption, its onsets and the efficiency are from n and k averaged over the three principal polarisations, whose permittivities are the eigenvalues of the complex tensor. The electronic permittivity is the mean of those eigenvalues in the static limit, and so needn't be the mean index squared. At 589 nm the three polarisations have indices of 1.29, 2.66 and 2.66, and coefficients 4πk/λ of 111, 3.8 and 2.3 per μm. The calculated state has less symmetry than the space group, so the principal polarisations aren't those that the space group singles out, and this spectrum is that of one domain. A figure across c is from ε averaged over that plane. The onsets that are given for single polarisations are for linear ones, which needn't be these. Where the polarisations differ much, a real film or powder can be far from their mean, depending on its grains' size and orientation. For the first polarisation, ε₁ is negative, and a flat face would reflect 84% of the light, so the coefficient says how fast light dies away inside the crystal, and not how much of a beam is absorbed. Strong transitions at lower photon energies push at least one polarisation's ε₁ near or below zero there. Local fields and those transitions' lifetimes would move and weaken that resonance, so the values at this wavelength are only rough.", "Sunlight (AM1.5G) offers 37.6 mA/cm² above the band gap of 1.25 eV, of which a film 500 nm thick on a mirror, with no reflection at its front, absorbs 34.3. With only the radiative loss of a perfect absorber with that gap, a film's efficiency would be 30.0%. That is as uncertain as the absorption near the edge.", "The shift exceeds the gap that it corrects, so the strength of the absorption near the edge is uncertain. Where that absorption is strong, the index is uncertain too, even at long wavelengths. In a magnet one shift for all transitions is crude, and those within an ion's own shell, which colour many such crystals, are missing. Its magnetic order, with its orbitals, has less symmetry than the given structure, and so adds to any difference between polarisations. Domains, or warmth, would average that part out. If p, d or f levels of Re form a band edge, spin–orbit coupling mixes them, which can brighten a weak or forbidden transition, though not one that parity forbids, and can shrink the spread between polarisations.", "The order of its spins splits polarisations that the given structure makes alike, so the spread of the onsets is unsure, and the birefringence may owe something to that order.", "HSE06 can hold up moments and open a false gap in a compound of a 4d or 5d metal that is really a metal, as many ruthenates and molybdates are.", "The remaining notes are on the crystal's structure and ground state.", "In its magnetic order, a distortion strains the crystal by up to 1.5% and shifts atoms by up to 0.02 Å, which is averaged out in the structure that is given.", "Without a U, the gap in r²SCAN of a compound with moments on an open d shell can be several times too narrow."]}, "run_times": {"this_property": ["HSE06 single point with band energies (30 atoms, 30 k-points, bands at 7 k-points, spin-polarised): 1.9 min on 16 vCPUs (Intel Xeon).", "HSE06 single point with band energies (30 atoms, 30 k-points, bands at 7 k-points, spin-polarised): 2.2 min on 32 vCPUs (Intel Xeon).", "PBEsol+U single point, 2 runs (30 atoms, 9 k-points, spin-polarised): 10 to 14 s each on 4 vCPUs (Intel Xeon).", "PBEsol+U search for the lowest filling of the orbitals (30 atoms, 9 k-points, spin-polarised, light settings): 5.0 min on 4 vCPUs (Intel Xeon).", "r²SCAN single point with independent-particle optics (30 atoms, 144 k-points, 274 bands, k·p interpolation between the k-points, spin-polarised): 4.3 min on 16 vCPUs (Intel Xeon).", "r²SCAN single point with independent-particle optics (30 atoms, 144 k-points, 1 k-point for the optics, 85 empty bands, spin-polarised): 1.7 min on 16 vCPUs (Intel Xeon).", "Together these used 3.7 vCPU-hours."]}}